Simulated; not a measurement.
{"formula": "Mg2SnSiP4", "space_group": "I-4", "property": "surface energy and band edges", "of": {"face": "(0 0 1)", "terminations": ["MgSn, with 2 P at 1.46 Å beneath it as cut", "2 P, with MgSi at 1.26 Å beneath it as cut"]}, "method": {"name": "r²SCAN on a slab", "program": "dft"}, "notes": ["The cut breaks 5.9 Mg–P (2.53 Å) and 5.9 Sn–P (2.52 Å) bonds per nm², for the two new faces together.", "The slab's two sides differ, so its energy and stress are their means, and any pair of numbers is in the order of the terminations.", "The slab is bare and stoichiometric. A learned potential (PET-OMat) chose its cut.", "The values leave out spin–orbit coupling.", "The remaining notes are on the crystal's structure and ground state.", "The gap in r²SCAN is typically 20 to 30% too narrow, by our tests."], "caution": "Some of these results are doubtful; see the notes after them.", "values": {"mean_surface_energy_J_per_m2": null, "ionisation_energy_eV": null, "electron_affinity_eV": null}, "structure": {"cell": {"a": 5.8, "c": 10.888}, "sites": [["Mg", "2a", 0, 0, 0], ["Mg", "2c", 0, 0.5, 0.25], ["Sn", "2b", 0, 0, 0.5], ["Si", "2d", 0, 0.5, 0.75], ["P", "8g", 0.2287, 0.273, 0.8661]], "relaxed_in": "r²SCAN", "starting_structure": "a calculated one from the Open Quantum Materials Database", "slab": {"atoms": 32, "thickness_A": 21.8, "surface_cell": {"a": 5.8, "b": 5.8, "gamma": 90.0}}}, "ground_state": {"method": "r²SCAN", "program": "dft", "energy_above_hull_meV_per_atom": 4, "magnetic_order": "none"}, "notes_on_the_results": {"notes": ["As cut, the slab has an electric field inside, from a polar cut or from charge that passes between its sides, and it wasn't relaxed. Another termination of this face needn't have one. Such a field tilts a slab's levels, and makes its energy depend on its thickness. So its figures are unreliable, and none is given as a value."], "on_the_method": {"known_error": "None applies, since it gives no value."}}, "run_times": {"this_property": ["The learned potential PET-OMat, first guess at the structure, which DFT may not use (8 atoms): 9 s on 4 vCPUs (AMD EPYC).", "The learned potential PET-OMat, screening and relaxations of candidate slabs, 3 runs (at most 128 atoms): from 66 s (1 face) to 6.5 min (14 faces) on 16 vCPUs (AMD EPYC), summing to 8.8 min.", "r²SCAN single point, 23 runs: from 11 s (16 atoms, 105 k-points) to 3.2 min (64 atoms, 50 k-points, cell with vacuum) on 16 vCPUs (AMD EPYC), summing to 17 min.", "r²SCAN single point, 8 runs: from 6 s (8 atoms, 54 k-points) to 38 s (16 atoms, 105 k-points) on 4 vCPUs (AMD EPYC), summing to 2.4 min.", "r²SCAN relaxation in a fixed cell, 8 runs (cell with vacuum): from 21 s (24 atoms, 9 k-points, 7 steps) to 1.7 min (64 atoms, 8 k-points, 12 steps) on 16 vCPUs (AMD EPYC), summing to 6.9 min.", "r²SCAN single point with band energies, 4 runs (cell with vacuum): from 44 s (40 atoms, 9 k-points, bands at 20 k-points) to 2.1 min (64 atoms, 15 k-points, bands at 22 k-points) on 16 vCPUs (AMD EPYC), summing to 6.2 min.", "r²SCAN single point with band energies (8 atoms, 4×4×4 k-mesh, bands at 1 k-point): 7 s on 4 vCPUs (AMD EPYC).", "HSE06 single point with band energies (8 atoms, 4×4×4 k-mesh, bands at 2 k-points): 20 s on 16 vCPUs (AMD EPYC).", "HSE06 single point, 4 runs (cell with vacuum): from 99 s (24 atoms, 4 k-points) to 18 min (48 atoms, 6 k-points) on 16 vCPUs (AMD EPYC), summing to 51 min.", "Together these used 24 vCPU-hours.", "These runs were for 6 cuts of its faces together."]}}